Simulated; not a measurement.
{"formula": "Li2PuCl6", "space_group": "P4_2/mnm", "property": "magnetic ground state among collinear orders", "method": {"name": "r²SCAN", "program": "dft", "known_error": "On compounds of Ce, Yb and the actinides in our tests, it told rightly whether a magnet has a net moment or is an antiferromagnet in 29 of 41, and gave moments to 30 of 43 that have no magnetic order."}, "notes": ["The moments are spins alone, and a site's is that within a sphere whose radius is about 0.4 of its atom's shortest bond.", "The values with spin–orbit coupling rest on a further run, with no atom moved and the spins started along c. All the others leave it out. A small change in an actinide's spin doesn't show that the coupling matters little.", "A partly filled 5f shell has several states in r²SCAN, and a calculation can end in one that is up to 0.1 eV per atom above the lowest, with another gap and another ranking of the magnetic orders.", "The moments on plutonium are the spins alone, without the orbital moment, which opposes the spin and is usually as large or larger. The real moments on plutonium, and their order, may be quite different, or they may vanish.", "r²SCAN puts the filled 5f levels of plutonium too high and the empty ones too low, so the real gap may be much wider than r²SCAN's, as it was by 1.5 to 2 eV in our tests of three dioxides."], "caution": "Some of these results are doubtful; see the notes after them.", "structure": {"cell": {"a": 6.149, "c": 11.531}, "sites": [["Li", "4e", 0, 0, 0.3338], ["Pu", "2a", 0, 0, 0], ["Cl", "4f", 0.302, 0.302, 0], ["Cl", "8j", 0.3033, 0.3033, 0.3299]], "relaxed_in": "r²SCAN", "starting_structure": "a calculated one from the Alexandria database"}, "values": {"magnetic_order": "ferromagnetic", "kind_of_order_is_decided_in_this_method": false, "net_moment_μB_per_formula_unit": 4.0, "magnetisation_T": 0.21, "site_moments_μB": {"Pu": 3.86}, "with_spin_orbit": {"sizes_of_spin_moments_μB": {"Pu": 3.67}, "net_spin_moment_μB_per_formula_unit": 3.84}, "without_it_on_the_same_k_points": {"sizes_of_spin_moments_μB": {"Pu": 3.86}, "net_spin_moment_μB_per_formula_unit": 4.0}, "list_of_orders": [{"order": "parallel spins", "energy_meV_per_magnetic_atom": 0}, {"order": "spins opposed in none of the Pu–Pu pairs at 6.15 Å and half at 7.22 Å", "energy_meV_per_magnetic_atom": 0.0}, {"order": "spins opposed in none of the Pu–Pu pairs at 6.15 Å and all at 7.22 Å", "energy_meV_per_magnetic_atom": 0.0}, {"order": "spins opposed in all of the Pu–Pu pairs at 6.15 Å and half at 7.22 Å", "energy_meV_per_magnetic_atom": 0.2}]}, "ground_state": {"method": "r²SCAN", "program": "dft", "energy_above_hull_meV_per_atom": 1}, "notes_on_the_results": {"notes": ["By their coarse meshes of k-points, the list's energies can be several meV off.", "The lowest orders that were compared lie within 1 meV per magnetic atom of each other, so in this method the crystal would order only below about 10 K, if at all, unless other pairs of spins couple more strongly.", "The magnetic order is undecided, since the lowest states are too close to rank with confidence. One of them has opposed spins and no net moment, and the values are for another.", "This is the lowest state found from five collinear starts. The list's distances and energies, per Pu, are from rougher runs with fewer k-points, on the structure relaxed from parallel spins. With the full k-points, and relaxed only where that promised a gain, the best other state of short period (spins opposed in none of the pairs at 6.15 Å and all at 7.22 Å) lies 0.1 meV per Pu higher. An order that turns over less often, as with two layers up and two down, or unevenly, as with one spin in four, lies closer to parallel spins, at 0.0 meV per Pu with the full k-points, but isn't counted as the best other state. In the rougher runs, an opposed order at +0.7 meV per Pu has a gap in r²SCAN that is 0.15 eV wider than parallel spins'. The list leaves out further states, from +0.7 up."]}}